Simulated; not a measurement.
{"formula": "C6H6BFO2", "space_group": "P2_1/c", "property": "Bader charges", "method": {"name": "r²SCAN+rVV10, with Bader's analysis of the density", "program": "our DFT code", "known_error": "In our tests on over 100 crystals, our DFT code's and VASP's mean charges of an element differed by 0.01 e in the median, and by about 0.3 e at most, in perchlorates, where our DFT code's match a calculation with all the electrons."}, "notes": ["Sites are numbered by element in the order of the structure's list, and are given only where an element's atoms differ by 0.05 e or more.", "A Bader charge is not an oxidation state: in a salt it's usually smaller, and in an alloy it also counts how the atoms share the space.", "Our own script averages the atoms' charges, and gives any maximum of the density on a bond between two like atoms of a non-metal or metalloid to those atoms.", "The remaining notes are on the crystal's structure and ground state.", "In a crystal of molecules, the gap in r²SCAN+rVV10 was typically 35 to 45% narrower than by G₀W₀ in our tests."], "structure": {"cell": {"a": 5.496, "b": 5.002, "c": 21.31, "beta": 87.34}, "sites": [["C", "4e", 0.018, -0.0009, 0.3894], ["C", "4e", 0.0187, 0.1903, 0.3414], ["C", "4e", 0.1536, 0.6837, 0.2043], ["C", "4e", 0.1612, 0.2004, 0.6094], ["C", "4e", 0.3335, 0.4884, 0.2025], ["C", "4e", 0.3321, 0.1988, 0.6548], ["H", "4e", 0.1469, 0.6697, 0.7419], ["H", "4e", 0.1574, 0.1556, 0.8389], ["H", "4e", 0.1682, 0.1459, 0.0735], ["H", "4e", 0.295, 0.1072, 0.9429], ["H", "4e", 0.3912, 0.7239, -0.0005], ["H", "4e", 0.4701, 0.4791, 0.2374], ["B", "4e", 0.2159, -0.0033, 0.4398], ["O", "4e", 0.2614, 0.7387, 0.9695], ["O", "4e", 0.3497, 0.2163, 0.4554], ["F", "4e", 0.4935, 0.6094, 0.3467]], "relaxed_in": "r²SCAN+rVV10", "starting_structure": "a measured one from the Crystallography Open Database"}, "values": {"mean_charges_e": {"C": -0.05, "H": 0.26, "B": 2.3, "O": -1.44, "F": -0.7}, "charges_of_unlike_sites_e": {"C1": -0.64, "C2": -0.05, "C3": -0.03, "C4": 0.0, "C5": 0.0, "C6": 0.43, "H1": 0.06, "H2": 0.06, "H3": 0.09, "H4": 0.64, "H5": 0.64, "H6": 0.08}, "mean_basin_volumes_Å3": {"C": 11.0, "H": 4.7, "B": 2.0, "O": 17.7, "F": 14.5}}, "ground_state": {"method": "r²SCAN+rVV10", "program": "our DFT code", "energy_above_hull_meV_per_atom": 225, "magnetic_order": "none"}, "notes_on_the_results": {"notes": ["The remaining notes are on the crystal's structure and ground state.", "Its volume ends 10% smaller than in the measured structure from which it began. The calculation leaves out thermal and zero-point expansion."]}, "run_times": {"this_property": ["Our DFT code, r²SCAN+rVV10 single point with Bader charges (64 atoms, 72 k-points): 37 s on 16 vCPUs (AMD EPYC)."]}}